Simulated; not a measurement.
{"formula": "SrSnCl4", "space_group": "I-4m2", "property": "refractive index and optical absorption", "method": {"name": "r²SCAN+rVV10 by independent particles, moved to HSE06's gap, without excitons, local fields, phonons or spin–orbit coupling", "program": "dft", "known_error": "In our tests on 54 crystals with direct gaps over 1.2 eV, it missed the refractive index measured below the gap by 3% on average, while Abbe numbers were about a quarter too high, and absorption near the edge was often only half the measured."}, "notes": ["The onsets share the error of HSE06's gap. In our tests on 31 oxides and halides of Zn, Cd, Ga, In, Ge, Sn or Sb, HSE06's gap was nearly always narrower than the measured one, by 0.55 eV on average.", "Coordinates of k are in the reciprocal axes of the conventional cell.", "The remaining notes are on the crystal's structure and ground state.", "The gap of a halide in r²SCAN+rVV10 is typically 25 to 35% too narrow, by our tests.", "With spin–orbit coupling a gap in r²SCAN+rVV10 is usually too narrow, so it needn't be nearer the real one than the gap without."], "caution": "Some of these results are doubtful; see the notes after them.", "structure": {"cell": {"a": 5.652, "c": 12.87}, "sites": [["Sr", "2a", 0, 0, 0], ["Sn", "2c", 0, 0.5, 0.25], ["Cl", "4e", 0, 0, 0.226], ["Cl", "4f", 0, 0.5, 0.0304]], "relaxed_in": "r²SCAN+rVV10", "starting_structure": "a calculated one from the Alexandria database"}, "values": {"refractive_index_at_long_wavelengths": 1.92, "electronic_permittivity": 3.67, "refractive_index_at_589_nm": 2.06, "refractive_index_at_589_nm_by_polarisation": {"across c": 2.15, "along c": 1.88}, "birefringence_at_long_wavelengths": 0.139, "birefringence_at_589_nm": 0.267, "abbe_number": null, "onset_of_direct_absorption_at_1_per_μm_eV": 2.72, "onset_above_band_gap_eV": 0.0, "onset_of_direct_absorption_at_10_per_μm_eV": 2.8, "direct_absorption_at_589_nm_per_μm": 0, "efficiency_of_an_ideal_solar_cell_0.5_μm_thick_by_direct_absorption_percent": 8.4}, "ground_state": {"method": "r²SCAN+rVV10", "program": "dft", "energy_above_hull_meV_per_atom": 112, "magnetic_order": "none"}, "notes_on_the_results": {"notes": ["Every transition is moved up by 0.44 eV, which makes the least direct gap 2.72 eV, as in HSE06. That is also its band gap.", "The transition across r²SCAN+rVV10's least direct gap, at the zone-boundary point k = (0.5, 0.5, 0), is allowed: its Kane energy 2|p|²/m is 3.53 eV, as a mean over polarisations (5.3 across c and 0.00 along c). Another strong transition lies only 0.09 eV higher, and isn't counted.", "Some polarisation reaches 1 per μm at 2.72 eV, and at 3.98 eV all of them do, a spread of 1.26 eV. By axis, it is first reached at 2.72 eV across c and 3.98 eV along c.", "Up to 10 eV, the mean ε₂, smoothed by 0.1 eV, has peaks of 3.5 at 4.1 eV, 3.3 at 6.1 eV, 3.9 at 7.2 eV and 2.8 at 8.5 eV.", "The mean index rises by 0.2023 from 656 to 486 nm, for an Abbe number of 5.2, which doesn't count, since the crystal absorbs at or near those wavelengths.", "Sunlight (AM1.5G) offers 3.8 mA/cm² above the band gap of 2.72 eV, of which a film 500 nm thick on a mirror, with no reflection at its front, absorbs 3.8. With only the radiative loss of a perfect absorber with that gap, a film's efficiency would be 8.4%.", "Spin–orbit coupling, which is left out, narrows the least direct gap by 0.20 eV, and may move the onsets by as much."]}, "run_times": {"this_property": ["HSE06 single point with band energies (6 atoms, 75 k-points, bands at 3 k-points): 35 s on 16 vCPUs (Intel Xeon).", "r²SCAN+rVV10 single point with independent-particle optics (6 atoms, 75 k-points, 67 bands, k·p interpolation between the k-points): 35 s on 4 vCPUs (Intel Xeon).", "r²SCAN+rVV10 single point with independent-particle optics (6 atoms, 75 k-points, 1 k-point for the optics, 18 empty bands): 23 s on 4 vCPUs (Intel Xeon).", "Together these used 13 vCPU-minutes."]}}